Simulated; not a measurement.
{"formula": "NbPd9Ga2", "space_group": "P4/mmm", "property": "Bader charges", "method": {"name": "r²SCAN, with Bader's analysis of the density", "program": "our DFT code", "known_error": "In our tests on over 100 crystals, our DFT code's and VASP's mean charges of an element differed by 0.01 e in the median, and by about 0.3 e at most, in perchlorates, where our DFT code's match a calculation with all the electrons."}, "notes": ["Sites are numbered by element in the order of the structure's list, and are given only where an element's atoms differ by 0.05 e or more.", "A Bader charge is not an oxidation state: in a salt it's usually smaller, and in an alloy it also counts how the atoms share the space.", "Our own script averages the atoms' charges, and gives any maximum of the density on a bond between two like atoms of a non-metal or metalloid to those atoms.", "Electrons between the atoms, as in an electride, count as an atom's unless the density has a maximum there."], "structure": {"cell": {"a": 3.911, "c": 11.671}, "sites": [["Nb", "1a", 0, 0, 0], ["Pd", "1c", 0.5, 0.5, 0], ["Pd", "2e", 0, 0.5, 0.5], ["Pd", "2h", 0.5, 0.5, 0.3329], ["Pd", "4i", 0, 0.5, 0.1654], ["Ga", "2g", 0, 0, 0.3418]], "relaxed_in": "r²SCAN", "starting_structure": "a calculated one from the Alexandria database"}, "values": {"mean_charges_e": {"Nb": 1.56, "Pd": -0.32, "Ga": 0.66}, "charges_of_unlike_sites_e": {"Pd1": -0.45, "Pd2": -0.27, "Pd3": -0.25, "Pd4": -0.35}, "mean_basin_volumes_Å3": {"Nb": 12.4, "Pd": 15.7, "Ga": 12.3}}, "ground_state": {"method": "r²SCAN", "program": "our DFT code", "energy_above_hull_meV_per_atom": 8, "magnetic_order": "none"}, "run_times": {"this_property": ["Our DFT code, r²SCAN single point with Bader charges (12 atoms, 486 k-points): 36 s on 4 vCPUs (AMD EPYC)."]}}